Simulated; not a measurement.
{"fragment": "HCOO", "formula": "CHO2", "face": "Ir(100)", "about": "Part of a network of reactions for the thermal atomic layer deposition of Ir on itself. The slab was cut from the crystal at rev-vdW-DF2's lattice (a = 3.859 Å), and is 7.7 Å thick, with its lowest 60% of atoms held. In rev-vdW-DF2 its surface energy is 22% above that of the lowest face that was tried, (111). In rev-vdW-DF2's tests of this slab with Cl, CO and an adatom, a finer k-mesh than the energies' moved an energy of adsorption by up to 0.009 eV (0.5%), a wider cell (where the site was the same) by 0.02 eV (0.9%), and more held layers by 0.06 eV (3.3%), where the percentages are of those energies' mean size. This face is as it was cut. A real clean Ir(100) takes on a denser, nearly hexagonal top layer, which many adsorbates undo, and which wasn't calculated.", "method": "Plane-wave PAW DFT. rev-vdW-DF2 made the structures and vibrations, from starts that learned potentials proposed, and r²SCAN+rVV10, optB88-vdW and RPBE are single points on those structures. optB88-vdW is close kin to rev-vdW-DF2, so their agreement shows little, and RPBE has no dispersion, so it binds large fragments too weakly. A star marks what is adsorbed. Each fragment is alone in its cell on a clean face, where a film that grows is crowded and rough. Energies are electronic, with no zero-point energy unless they say so. The slab is Ir80, with its lowest 48 atoms held, in a cell of 1.19 nm² by 25 Å, with a dipole correction. Its k-mesh is 2×2 shifted for structures and 3×3 shifted for energies, which are extrapolated from a Gaussian smearing of 0.2 eV. Each energy had a search for lower electronic states. rev-vdW-DF2's also tested for a magnet, and the other methods have spin only where it found one. Free molecules and solids were relaxed in rev-vdW-DF2 too, in cells and meshes of their own, and each method has one cutoff for them and the slab. Atoms count as bonded within 1.22 times the sum of their covalent radii plus 0.1 Å, and hollows of different stacking aren't told apart. Wavenumbers are with the slab held still, so by the reduced mass the stretch of a bond to one of its atoms is too low, by up to about half where that atom is much the lighter.", "search": "The learned potential PET-MAD relaxed 112 starts, which were made by docking it at random sites. It then tried 64 changes to the lowest. Another learned potential relaxed 144 more starts. DFT relaxed 2 of the proposed structures.", "known_errors": ["Against 9 binding energies of H, O and small molecules on Ru, Rh and Ir, derived from measurements, the mean absolute error was 0.33 eV (29% of the mean size) in rev-vdW-DF2, 0.49 (43%) in r²SCAN+rVV10, 0.33 (29%) in optB88-vdW and 0.29 (25%) in RPBE. In rev-vdW-DF2, all of them were too strong. RPBE's error is mostly that of NH₃ and two alkanes, which it binds too weakly or not at all. In rev-vdW-DF2, 7 differences between them of over 0.2 eV (0.61 on average) were 25% off, and 100% had the right sign. So rev-vdW-DF2 missed our pass mark (0.2 eV and 25%, with differences under 50% off and 85% right in sign). Trends between faces are barely tested. No measured case had a halogen, a precursor or a large ligand, or was on Mo or a compound.", "A random 75 early fragments were searched again, about three times as hard and from another seed. In rev-vdW-DF2 that found a state over 0.1 eV lower (3% of a mean formation energy) in 6 of them, by at most 0.8 eV. The larger ones among them had had about 50 to 65 starts on PET-MAD, where later ones have 112."], "first_starts_that_became_something_else_on_PET-MAD": {"CO2* + H*": 2}, "formation_energy_eV": {"reaction": "2 H2O(g) + CH4(g) → HCOO* + 3.5 H2(g)", "rev-vdW-DF2": 0.96, "r²SCAN+rVV10": 1.04, "optB88-vdW": 0.84, "RPBE": 1.82, "range": "0.98 eV, 84% of their mean size (0.20 eV without RPBE)", "signs": "agree"}, "in_rev-vdW-DF2": {"bonded": "O to 1 Ir (×2)", "bonds_to_the_slab_Å": {"O1–Ir(s)": [2.08], "O4–Ir(s)": [2.08]}, "own_bonds_Å": {"O1–C2": 1.27, "C2–H3": 1.1, "C2–O4": 1.27}, "bader_charge_e": -0.47, "bader_charges_e": {"O1": -1.07, "C2": 1.57, "H3": 0.1, "O4": -1.07}, "work_function_eV": {"clean": 5.81, "with_it": 5.36}, "d_band_centre_of_the_bonded_atoms_when_clean_eV": -2.02, "largest_move_of_a_slab_atom_Å": 0.1, "wavenumbers_cm-1": "77 120 142 340 341 379 742 948 1294 1321 1487 2984", "poses_and_their_eV_above_it_on_the_structures_mesh": [["O to 1 Ir (×2)", 0.0], ["O to 2 Ir (×2)", 0.53]], "structure_Å": "O1 0.00 0.00 2.14; C2 0.00 -1.14 2.70; H3 0.00 -1.14 3.80; O4 0.00 -2.28 2.14; Ir(s) 0.00 0.27 0.08; Ir(s) 0.00 -2.55 0.08"}, "run_times": ["a search for a fragment's poses with the learned potential PET-MAD (84 atoms): 637 s on 16 vCPUs (AMD EPYC).", "relaxations with a learned potential, and not DFT (84 atoms): 37 s on one shared H100.", "rev-vdW-DF2 relaxation of a slab, 3 runs (80 to 84 atoms): 58 to 162 s each on 16 vCPUs (AMD EPYC, Intel Xeon).", "rev-vdW-DF2 single point on a slab, with a search for lower electronic states, 3 runs (80 to 84 atoms): 29 to 641 s each on 16 vCPUs (AMD EPYC).", "r²SCAN+rVV10 single point on a slab, with a search for lower electronic states, 2 runs (80 to 84 atoms): 193 to 418 s each on 16 vCPUs (AMD EPYC, Intel Xeon).", "optB88-vdW single point on a slab, with a search for lower electronic states, 2 runs (80 to 84 atoms): 49 to 65 s each on 16 vCPUs (AMD EPYC).", "RPBE single point on a slab, with a search for lower electronic states, 2 runs (80 to 84 atoms): 56 to 58 s each on 16 vCPUs (AMD EPYC).", "rev-vdW-DF2 force constants of an adsorbate by finite differences in the DFT code (84 atoms): 1,601 s on 16 vCPUs (Intel Xeon)."]}